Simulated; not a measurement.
{"formula": "AgCoTe4", "space_group": "C2/m", "property": "surface energy and work function", "of": {"face": "(2 0 -1)", "termination": "half a plane of Ag, with Te at 0.46 Å beneath it as cut"}, "method": {"name": "r²SCAN+rVV10 on a slab", "program": "dft", "known_error": "In our r²SCAN tests, work functions were 0.2 eV too low on average and up to 0.7 (37 faces of 16 crystals), and five elements' mean surface energies within 21% of measurement; compounds' are untested."}, "notes": ["The surface stress is rough: in our test on one face of a metal, it went from 0.8 to 1.9 N/m with the mesh and the thickness.", "The cut leaves half of one plane on each side, and a face that ends in a whole plane can have very different values.", "The cut breaks 11.9 Ag–Te (2.75 to 2.96 Å) and 7.9 Te–Te (3.00 Å) bonds per nm², for the two new faces together.", "The slab is bare and stoichiometric. A learned potential (PET-OMat) chose its cut and starting positions, from which r²SCAN+rVV10 relaxed it. A reconstruction may have been missed, and no other thickness was tried.", "The values leave out spin–orbit coupling."], "caution": "Some of these results are doubtful; see the notes after them.", "values": {"surface_energy_J_per_m2": 0.74, "work_function_eV": 4.38, "tensile_surface_stress_averaged_over_directions_N_per_m": 1.0, "outer_atoms_move_out_from_slab_middle_A": {"Ag": -0.1}}, "structure": {"cell": {"a": 12.588, "b": 3.915, "c": 7.344, "beta": 124.35}, "sites": [["Ag", "2a", 0, 0, 0], ["Co", "2d", 0, 0.5, 0.5], ["Te", "4i", 0.1168, 0, 0.777], ["Te", "4i", 0.3569, 0, 0.6367]], "relaxed_in": "r²SCAN+rVV10", "starting_structure": "a calculated one from the Alexandria database", "slab": {"atoms": 36, "thickness_A": 17.8, "surface_cell": {"a": 6.72, "b": 7.83, "gamma": 106.9}}}, "ground_state": {"method": "r²SCAN+rVV10", "program": "dft", "energy_above_hull_meV_per_atom": 40, "magnetic_order": "none"}, "notes_on_the_results": {"notes": ["Relaxing moves Ag atoms by up to 1.3 Å, so the values are of a face that has rearranged, and may no longer end as it was cut.", "Another cut of this face gives 0.66 J/m², as the mean of its two sides.", "Another cut of this face gives 0.63 J/m², as the mean of its two sides."]}, "run_times": {"this_property": ["The learned potential PET-OMat, first guess at the structure, which DFT may not use (6 atoms): 9 s on 4 vCPUs (AMD EPYC).", "The learned potential PET-OMat, screening and relaxations of candidate slabs, 3 runs (at most 112 atoms): from 42 s (1 face) to 5.3 min (15 faces) on 16 vCPUs (AMD EPYC), summing to 6.9 min.", "r²SCAN+rVV10 relaxation in a fixed cell, 6 runs (cell with vacuum): from 52 s (18 atoms, 60 k-points, 4 steps) to 5.8 min (36 atoms, 30 k-points, 9 steps) on 16 vCPUs (Intel Xeon), summing to 15 min.", "r²SCAN+rVV10 single point, 11 runs: from 28 s (6 atoms, 1,386 k-points) to 2.0 min (36 atoms, 63 k-points, cell with vacuum) on 16 vCPUs, summing to 12 min.", "Together these used 9.3 vCPU-hours.", "These runs were for 6 cuts of its faces together."]}}